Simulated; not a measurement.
{"molecule": "Mo(O)Me", "what": "The cross section and rate for the ionisation of methyloxomolybdenum by electrons, with its polarisability, in the gas", "formula": "CH3MoO", "ligands": {"Me": "methyl"}, "about": "Each species is calculated as one molecule in vacuum, in its lowest form found. Molecules are chosen to fill series, and some have never been made.", "series": ["The ions of M(O)Me, in the gas", "The ions of Mo(O)X, in the gas", "The ions of MoOₙMe, in the gas", "The ions of Mo(O)Meₙ, in the gas"], "method": {"structure": "The lowest form found of the neutral, a quartet, from starts that the learned potential OrbMol-v2 proposed. It was relaxed in ωB97X-D3(BJ), in PySCF.", "cross_section": "The binary-encounter-Bethe (BEB) model of Kim and Rudd (Phys. Rev. A 50, 3954), a formula with no fitted constant, on the binding and kinetic energies of Hartree–Fock orbitals from PySCF 2.15.1. Those are in def2-TZVP. The level with the largest share (98%) of the orbital that ωB97X-D3(BJ)'s ion lacks is moved to ωB97M-V's vertical ionisation energy, as is any that lies above that, and the others keep Hartree–Fock's energies, which are often too deep. The rates depend strongly on those levels, so they're rougher than the peak. It's the total over all the ions that a collision gives, but leaves out excitation followed by autoionisation. Orbitals of like energies are listed together. Atoms beyond Ne have that basis uncontracted, and SBKJC core potentials, after Huo and Kim (Chem. Phys. Lett. 319, 576). Ionisation from those cores is left out.", "on_G₀W₀'s_levels": "The same sum, on ωB97X-D3(BJ)'s orbitals in that basis, with their binding energies from PySCF's G₀W₀ (density-fitted, by analytic continuation), and with no level moved. Each estimates a band of the photoelectron spectrum, without spin–orbit coupling, though beyond about 20 eV a real band often breaks up into satellites. Levels that DFT puts deeper than 40 eV only keep DFT's energies, and are marked so. A level's make-up is Löwdin's, in the free atoms' orbitals. Each spin has levels of its own, which only roughly stand for the ion's multiplets.", "dipole_and_polarisability": "ωB97M-V without its VV10 term, in PySCF, with all electrons in x2c-TZVPPall and diffuse functions. The polarisability is the electronic part alone, from the dipole in small static fields."}, "checks_against_measurements": ["On 1 measured peak cross section of a transition metal's compound, BEB on Hartree–Fock's levels is off by 0.30 Å² (2.0%), but that is too few to judge. BEB on G₀W₀'s levels is off by 9.7%.", "The rates, and the cross sections away from the peak, aren't checked.", "On 23 measured first photoelectron bands of transition metals' compounds (mostly closed shells), G₀W₀ is off by a mean of 0.25 eV (2.6%) and at most 0.7 eV, which passes the limit of 5% that was set beforehand. Their deeper levels aren't checked.", "On 16 measured polarisabilities (of hydrides, halides, three metallocenes and OsO4), ωB97M-V is off by a mean of 0.31 Å³ (3.6%), which passes the limit of 6% that was set beforehand, as do its trends. It had no case like this one, so this counts as unchecked."], "vertical_ionisation_energy_eV": {"ωB97M-V": 7.69, "PBE0-D3(BJ)": 7.77, "r²SCAN-D4": 7.8, "B2GP-PLYP-D3(BJ)": 7.63, "CCSD(T)": 7.7}, "Hartree–Fock_orbitals_[binding_eV,kinetic_eV,electrons]": [[8.5, 31.1, 1, "moved to the ionisation energy"], [10.1, 41.1, 1], [11.1, 34.6, 1], [11.4, 51.9, 1], [12.1, 47.5, 1], [12.4, 48.1, 1], [14.3, 57.3, 1], [14.5, 41.4, 2], [14.9, 26.0, 2], [15.0, 54.3, 1], [15.6, 43.1, 1], [15.6, 57.8, 2], [24.9, 33.3, 2], [31.9, 81.2, 1], [34.2, 85.6, 1], [48.0, 51.3, 2], [50.9, 49.6, 1], [54.2, 49.6, 3], [80.7, 33.1, 1], [84.8, 32.5, 1], [304.6, 435.9, 2], [559.9, 794.6, 2]], "BEB_cross_section_Å²": {"8 eV": 0.0375, "10 eV": 0.295, "12 eV": 0.694, "15 eV": 1.61, "20 eV": 3.67, "30 eV": 6.39, "50 eV": 8.56, "70 eV": 9.09, "100 eV": 8.94, "200 eV": 7.27, "500 eV": 4.36, "1000 eV": 2.67}, "its_peak": {"eV": 77, "Å²": 9.12}, "BEB_rate_coefficient_for_Maxwellian_electrons_m³_per_s": {"kT = 2 eV": {"value": 4.1e-16, "with_the_methods'_highest_and_lowest_ionisation_energies": [3.9e-16, 4.2e-16]}, "kT = 3 eV": {"value": 2.6e-15, "with_the_methods'_highest_and_lowest_ionisation_energies": [2.5e-15, 2.6e-15]}, "kT = 5 eV": {"value": 1.4e-14, "with_the_methods'_highest_and_lowest_ionisation_energies": [1.4e-14, 1.4e-14]}, "kT = 10 eV": {"value": 6.7e-14, "with_the_methods'_highest_and_lowest_ionisation_energies": [6.6e-14, 6.7e-14]}}, "on_G₀W₀'s_levels": {"G₀W₀_levels_[binding_eV,kinetic_eV,electrons,make-up]": [[7.8, 34.3, 1, "39% Mo 5s, 33% Mo 4d"], [9.0, 45.4, 1, "60% Mo 4d"], [9.4, 52.9, 1, "94% Mo 4d"], [10.2, 37.6, 1, "64% C 2p"], [10.7, 41.9, 1, "45% C 2p, 37% Mo 4d"], [12.7, 54.3, 3, "65% O 2p, 21% Mo 4d"], [12.8, 61.4, 1, "69% O 2p, 23% Mo 4d"], [13.1, 57.7, 1, "50% O 2p"], [13.2, 51.0, 1, "53% O 2p, 29% Mo 4d"], [14.1, 27.1, 2, "52% C 2p, 34% H 1s"], [14.2, 31.4, 1, "49% C 2p, 29% H 1s"], [14.3, 37.2, 1, "38% C 2p, 22% H 1s"], [21.9, 34.2, 2, "52% C 2s, 41% H 1s"], [27.6, 84.8, 2, "82% O 2s"], [44.5, 50.8, 2, "100% Mo 4p", "DFT's"], [46.8, 49.9, 3, "97% Mo 4p", "DFT's"], [47.6, 49.5, 1, "93% Mo 4p", "DFT's"], [72.3, 33.2, 1, "97% Mo 4s", "DFT's"], [74.0, 33.0, 1, "97% Mo 4s", "DFT's"], [278.9, 435.5, 2, "99% C 1s", "DFT's"], [523.3, 793.9, 2, "100% O 1s", "DFT's"]], "BEB_cross_section_Å²": {"8 eV": 0.0244, "10 eV": 0.361, "12 eV": 1.0, "15 eV": 2.33, "20 eV": 4.73, "30 eV": 7.76, "50 eV": 10.1, "70 eV": 10.6, "100 eV": 10.3, "200 eV": 8.29, "500 eV": 4.93, "1000 eV": 3.01}, "its_peak": {"eV": 74, "Å²": 10.6}, "BEB_rate_coefficient_for_Maxwellian_electrons_m³_per_s": {"kT = 2 eV": 5.3e-16, "kT = 3 eV": 3.4e-15, "kT = 5 eV": 1.8e-14, "kT = 10 eV": 8.2e-14}, "agreement": "Its first level, at 7.78 eV, is 1% above ωB97M-V's vertical ionisation energy. Its peak is 16% above that on Hartree–Fock's levels, and its rate at kT = 3 eV is 33% above theirs."}, "in_ωB97M-V": {"dipole_moment_D": 2.52, "mean_polarisability_Å³": 10.2}, "atoms_in_ωB97X-D3(BJ)_Å": "Mo 0.000 0.000 0.000; O 0.693 -1.112 -1.026; C 0.421 0.161 2.076; H 0.776 1.181 2.289; H 1.161 -0.545 2.457; H -0.512 0.021 2.641", "run_times": ["ωB97X-D3(BJ) relaxations of a neutral species, with its vibrations, and its single points in four functionals and with spin–orbit coupling, and its ions at that structure, its Hartree–Fock orbitals and its dipole in small fields, in PySCF (6 atoms): 941 s on 4 vCPUs (AMD EPYC).", "ωB97X-D3(BJ) single points of a neutral and its cation, with the neutral's Hartree–Fock orbitals and G0W0 levels, in PySCF (6 atoms): 38 s on 4 vCPUs (Intel Xeon)."]}